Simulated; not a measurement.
{"formula": "BaIrSbO6", "space_group": "P312", "property": "surface energy and band edges", "of": {"face": "(1 0 -1 0)", "terminations": ["Sb, with 2 O at 0.25 Å beneath it as cut", "BaO2, with Ir at 1.52 Å beneath it as cut"]}, "method": {"name": "r²SCAN on a slab, with HSE06 for the band edges that are marked so", "program": "dft", "known_error": "Magnets with a gap are untested, and on ten faces of other crystals ionisation energies were on average 0.8 eV too low in r²SCAN and 0.4 eV off in HSE06, and up to 1.7 and 1.1 too low."}, "notes": ["The slab was started in the crystal's magnetic order, and no other was tried at the face.", "The band edges are the crystal's own, and leave out the face's states in the gap, which either side may hold.", "The moments are sizes, for each element's outermost atoms, however deep those lie. Each is within a sphere whose radius is about 0.4 of its atom's shortest bond, so a change in that bond at the face changes the value by that alone.", "The cut breaks 6.5 Ba–O (2.71 Å) and 6.5 Sb–O (2.00 Å) bonds per nm², for the two new faces together.", "The slab's two sides differ, so its energy and stress are their means, and any pair of numbers is in the order of the terminations.", "The slab's atoms weren't shaken in DFT, so any distortion that orders the orbitals at the face may have been missed. In our tests with a U on six faces whose ions have a choice of orbitals, shaking lowered two surface energies, by 12 and 23%.", "The slab is bare and stoichiometric. A learned potential (PET-OMat) chose its cut and starting positions, from which r²SCAN relaxed it, with its middle held. A reconstruction may have been missed.", "The remaining notes are on the crystal's structure and ground state.", "The ground state's two gaps alone don't show whether spin–orbit coupling has inverted the bands.", "With spin–orbit coupling a gap in r²SCAN is usually too narrow, unless the bands are inverted, so it needn't be nearer the real one than the gap without.", "The magnetic orders were compared without spin–orbit coupling, which is strong on Ir, and can change which is lowest.", "r²SCAN can choose the wrong magnetic order, or give one to a crystal that really has none."], "caution": "Some of these results are doubtful; see the notes after them.", "structure": {"cell": {"a": 5.304, "c": 5.761}, "sites": [["Ba", "1a", 0, 0, 0], ["Ir", "1d", "1/3", "2/3", 0.5], ["Sb", "1f", "2/3", "1/3", 0.5], ["O", "6l", 0.0047, 0.3886, 0.3073]], "relaxed_in": "r²SCAN", "starting_structure": "a calculated one from the Alexandria database", "slab": {"atoms": 90, "thickness_A": 23.0, "surface_cell": {"a": 5.3, "b": 11.52, "gamma": 90.0}}}, "values": {"mean_surface_energy_J_per_m2": 1.01, "ionisation_energy_eV": [5.46, 3.72], "electron_affinity_eV": [5.0, 3.25], "ionisation_energy_hse06_eV": [6.1, 4.46], "electron_affinity_hse06_eV": [4.46, 2.81], "empty_surface_states_below_conduction_bottom_eV": 0.19, "mean_tensile_surface_stress_averaged_over_directions_N_per_m": 0.4, "outer_atoms_move_out_from_slab_middle_A": [{"Sb": 0.02}, {"O": -0.14, "Ba": -0.32}], "moment_within_spheres_of_topmost_atoms_μB": [{"Ir": 1.0}, {"Ir": 0.97}], "their_moment_within_spheres_in_the_crystal_μB": [{"Ir": 0.85}, {"Ir": 0.85}]}, "ground_state": {"method": "r²SCAN", "program": "dft", "energy_above_hull_meV_per_atom": 39, "magnetic_order": "antiferromagnetic"}, "notes_on_the_results": {"notes": ["The values leave out spin–orbit coupling, which takes the crystal's gap from 0.47 to 0.21 eV, and can move both band edges. If it inverts the bands, the real face may have states that cross the gap.", "Another cut of this face gives 1.02 J/m², as the mean of its two sides.", "The remaining notes are on the crystal's structure and ground state.", "Without a U, the gap in r²SCAN of a compound with moments on an open d shell can be several times too narrow.", "By the formula's charges, its Ir has four 5d electrons, and in an octahedron spin–orbit coupling usually leaves such an ion with no moment (J = 0). So the real crystal may well have no moments on Ir, and no order of them. In our tests K₂OsBr₆ and Ba₂YIrO₆ kept their moments even with the coupling, though both are really non-magnetic (Warzanowski et al., doi:10.1103/PhysRevB.108.125120, 2023; and Hammerath et al., arXiv:1707.06027, 2017)."]}, "run_times": {"this_property": ["The learned potential PET-OMat, first guess at the structure, which DFT may not use (18 atoms): 12 s on 4 vCPUs (Intel Xeon).", "The learned potential PET-OMat, screening and relaxations of candidate slabs, 4 runs: from 68 s (at most 96 atoms, 1 face) to 6.7 min (at most 200 atoms, 5 faces) on 16 vCPUs, summing to 14 min.", "r²SCAN single point, 18 runs (spin-polarised): from 24 s (36 atoms, 8 k-points, cell with vacuum) to 6.9 min (90 atoms, 55 k-points, cell with vacuum) on 16 vCPUs (AMD EPYC), summing to 43 min.", "r²SCAN single point (18 atoms, 120 k-points, spin-polarised): 85 s on 4 vCPUs (AMD EPYC).", "r²SCAN relaxation in a fixed cell, 9 runs (spin-polarised, cell with vacuum): from 90 s (36 atoms, 15 k-points, 7 steps) to 5.2 min (90 atoms, 28 k-points, 5 steps) on 16 vCPUs (AMD EPYC), summing to 30 min.", "r²SCAN single point with band energies, 4 runs (bands at 22 k-points, spin-polarised, cell with vacuum): from 4.6 min (72 atoms, 24 k-points) to 8.9 min (90 atoms, 55 k-points) on 16 vCPUs (AMD EPYC), summing to 26 min.", "r²SCAN single point with band energies, 2 runs (18 atoms, bands at 1 k-point, spin-polarised): 14 s (32 k-points) and 21 s (75 k-points) on 4 vCPUs (AMD EPYC).", "HSE06 single point with band energies (18 atoms, 32 k-points, bands at 3 k-points, spin-polarised): 72 s on 16 vCPUs (AMD EPYC).", "HSE06 single point, 4 runs (8 k-points, spin-polarised, cell with vacuum): from 3.5 min (36 atoms) to 12 min (54 atoms) on 16 vCPUs (AMD EPYC), summing to 31 min.", "Together these used 39 vCPU-hours.", "These runs were for 4 cuts of its faces together."]}}